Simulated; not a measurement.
{"formula": "Ba2EuV2O8", "space_group": "R-3m", "property": "Mössbauer parameters", "of": {"nucleus": "151Eu"}, "method": {"name": "r²SCAN", "program": "dft", "known_error": "In our tests its isomer shifts missed 26 measured ones by 1.3 mm/s on average, of a range of 14."}, "notes": ["The parameters are for atoms at rest. Velocities are for the γ ray of 21.54 keV. The coupling is eQVzz, for the ground level's tabulated quadrupole moment Q of +903 mb (Stone, IAEA, INDC(NDS)-0833, 2021).", "The isomer shift is against EuF₃, from the density at the nucleus by a straight line that is fitted to the measured shifts of 26 sites. It spreads the shifts of Eu(II) about half as widely again as they are measured. For Eu(III) it has held only in oxides and a fluoride. Beside Cl and Br, r²SCAN left that ion partly divalent, and its shift 4 mm/s too low. We haven't compared this nucleus's calculated couplings with measured ones.", "Spin–orbit coupling is left out, which can move the gradients at and beside Eu. In our tests it moved some heavy elements' by next to nothing, and Bi's in Bi₂Se₃ by over half.", "The gradients are those of the magnetic state, whose order, uneven filling of the orbitals or slight distortion can give a site a gradient or an asymmetry that the structure's symmetry forbids.", "The line was fitted to shifts from −13.6 to +0.8 mm/s, so one outside that range may be further off.", "The remaining notes are on the crystal's structure and ground state.", "r²SCAN can make the volume of a compound of divalent Eu 5% too small.", "r²SCAN puts europium's filled 4f states too high, so the real gap may be much wider than r²SCAN's.", "r²SCAN can choose the wrong magnetic order, or give one to a crystal that really has none."], "caution": "The crystal's structure or ground state is in some doubt; see the notes after the results.", "structure": {"cell": {"a": 5.727, "c": 21.003}, "sites": [["Ba", "6c", 0, 0, 0.2029], ["Eu", "3a", 0, 0, 0], ["V", "6c", 0, 0, 0.4027], ["O", "6c", 0, 0, 0.3224], ["O", "18h", 0.1694, 0.8306, 0.0962]], "relaxed_in": "r²SCAN", "starting_structure": "a calculated one from the Open Quantum Materials Database"}, "values": {"sites": {"Eu": {"isomer_shift_mm_per_s": -14.0, "quadrupole_coupling_mm_per_s": -29.1, "Vzz_1e21_V_per_m2": -23.2, "asymmetry": 0, "Vzz_axis": "along c"}}}, "ground_state": {"method": "r²SCAN", "program": "dft", "energy_above_hull_meV_per_atom": 37, "magnetic_order": "ferromagnetic", "kind_of_order_is_decided_in_this_method": false}, "notes_on_the_results": {"notes": ["No hyperfine field is given, since in our tests at Eu and Gd its contact part was 3 to 8 times the whole measured field.", "The remaining notes are on the crystal's structure and ground state.", "The magnetic order is undecided, since the lowest states are too close to rank with confidence."]}, "run_times": {"this_property": ["r²SCAN single point with electric field gradients (13 atoms, 196 k-points, spin-polarised): 83 s on 4 vCPUs (Intel Xeon)."]}}